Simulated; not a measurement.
{"property": "capture of carriers at a defect's level", "host": "monoclinic HfO₂", "formula": "HfO2", "space_group": "P2_1/c", "defect": "Mo on a site of Hf", "symbol": "Mo_Hf", "level": "(0/-1)", "series": ["Capture at the levels of Mo_Hf in monoclinic HfO₂", "Capture at the (0/-1) level of Mo_Hf in monoclinic HfO₂, alone and with a neighbouring defect", "Capture at the (0/-1) level of defects on a site of Hf in monoclinic HfO₂", "Capture at the (0/-1) level of Mo on a cation's site, in several hosts"], "method": "Every value is calculated by DFT, and not measured, in our plane-wave PAW DFT code. Each is under its method's name: the screened hybrid HSE06; DD-r²SCAN, which is r²SCAN with a share of 1/ε∞ = 0.22 of unscreened exact exchange; the middle-range hybrid HISS; or plain r²SCAN, whose gap is too narrow. The cell has 144 sites, on r²SCAN's lattice, with one mean-value k-point and smooth cutoffs centred on 510 eV (HSE06 and HISS) and 540 eV (DD-r²SCAN and r²SCAN). Each charge's start came from a search of many sites, shapes and spins in r²SCAN and HSE06. HSE06 relaxed those starts. To find two states that a downhill path joins, one charge's structure is then given the other charge and relaxed. Each method relaxed both states at those spins, and followed each along the line through the minima, with closed shells kept unpolarised. Lower electronic states were searched for at both minima's structures, and not at the other points. The points take a looser SCF tolerance than the default, which moved a test's energy by under 0.2 meV. Where the carrier leaves its orbital on the defect, the difference of the two curves is extended as a straight line. Levels have Kumagai and Oba's correction (Phys. Rev. B 89, 195205), and count from that method's own band edges. The ions beyond the cell are added, as a second vibration that a point charge displaces, to the relaxation energies, Huang–Rhys factors, light, barriers and cross-sections. Cross-sections follow Alkauskas, Yan and Van de Walle (Phys. Rev. B 90, 075202), on each method's anharmonic curves. All take HSE06's electron–phonon coupling with the bands within 26 meV of the edge, uncorrected for the cell's charge, and a point charge's Sommerfeld factor at HSE06's harmonic mean mass. That analysis is by our own code. There is no spin–orbit coupling, dispersion term, vibrational entropy or narrowing of the gap by vibrations.", "lab_check": {"result": "This kind missed most of the marks that were set before it was compared with measurements. Only its levels passed. The figures are HSE06's, mostly for Si, Ge and GaN, and no gate oxide or silicon nitride was checked.", "levels": "Passed in HSE06 and DD-r²SCAN, and missed in the other two. 55 of 57 were found, and missed by 0.13 eV on average (10% of the gap), and by up to 0.67. DD-r²SCAN's missed by 0.13, HISS's by 0.18 and r²SCAN's by 0.28. Differences within a host missed by 0.14 eV, which is 90% of their mean size, though those over 0.2 eV had the right sign in 93% of pairs. The only three in oxides (Ga₂O₃ and ZnO) were all about 0.4 eV too shallow (34 to 71% of their depth). HSE06's gaps of GaN and AlN are 8% too narrow, and the other hybrids' 5 to 16% too wide. Oxides' gaps may be further off.", "relaxation_energies": "Missed. 20 were too large by 0.17 eV on average (53% of the measured mean), as an offset and not a factor, and the other hybrids' were larger still. In GaN about 0.07 eV of that comes from how the measured ones are defined. Changes within a host were good to 28%, and those over 0.1 eV had the right sign in 96% of pairs. Ten phonon energies were 37% too low, largely as they leave out the ions beyond the cell.", "light": "Missed. All 16 energies were too low, by 0.45 eV on average (17%; DD-r²SCAN's missed by 12% and HISS's by 11%) and by up to 1.3 in ZnO, though changes over 0.2 eV within a host all had the right sign. Ten widths in GaN were within 11% on average, but their order was unreliable.", "cross_sections": "Missed badly. 30 of 44 got a value. The 16 that release under three times their relaxation energy were off by a median factor of 10, and by up to 10⁵. The other 14 were off by a median factor of about 6,000, and by up to 10¹⁰ or more, nearly all too low, as were all 7 at attractive centres.", "barriers": "Missed. The cross-sections' own had a value for only 11, which missed by 0.02 eV on average, or as much as their size. Of the 16 classical barriers on the curves, 8 were under 0.1 eV, and the rest were 0.12 to 2.3 eV. So a high barrier or a small cross-section here doesn't show that the real capture is slow."}, "known_error": "A random sample, of 69 levels of 25 defects, was repeated in HSE06 in a cell about twice as large, at one k-point. In gaps over 2 eV the levels moved by 0.3% of the gap on average, the relaxation energies by 1.5% of their mean and the barriers by 5% of theirs. In narrower gaps those were 1.3%, 7% and 27%, the last mostly in a few cases. Cross-sections typically moved under twofold, but at worst by over 10⁵ (in Ge). By the later, fuller set of those repeats, about one in nine distances between the minima, and one in seven Huang–Rhys factors, moved by 10% or more. Searching 26 crossings in all coordinates changed their barriers by about 20% of their mean, and lowered 5 by over 0.1 eV. In a small cell, VASP's HSE06 repeated 172 sums of the two relaxation energies to 0.3% of their mean in the wider gaps, and to 0.5% in the narrower. In one more it ended in another electronic state, and was 55% higher. A barrier that rests on an extended curve is rough. Searching 47 defects again, with three times the random moves, found a state that was over 0.1 eV lower at 5 of their 154 stable charges (3%), all in oxides.", "definitions": "Q is the mass-weighted distance along the straight line from the higher charge's minimum (x = 0) to the lower's (x = 1). A charge's relaxation energy is its energy at the other's structure above its own minimum. Its phonon energy is from the cell's curvature along Q about that minimum, and its Huang–Rhys factor counts the phonons in its relaxation. A barrier on the curves is the least classical energy at which the two states meet, with the carrier at its band's edge. Tunnelling or a crossing off the line can make a real activation energy far lower, and a repulsive centre's field adds to it. Marcus's is (released − λ)²/4λ, for the mean relaxation energy λ, where the two are within twofold. A capture is inverted if it releases more than the final charge's relaxation energy. Light's energies are vertical ones, between the level and that band's edge. They're given where they lie in the gap and both charges keep the carrier on the defect, and don't show that it glows. A width is at half height, for a Gaussian. It takes one vibration along the line for all those in the cell, and so is narrower than they would give wherever soft and stiff ones both take part. A cross-section is for direct capture by many phonons alone, into one final structure, and is the coefficient over √(3kT/m), with the density-of-states mass. It leaves out capture through excited or hydrogen-like states, other vibrations, Auger capture and light, so a real one can be far larger. The carrier is taken to be in its band, though many oxides trap holes by themselves. A host's atom between the sites, with an empty site beside it, has sometimes just swung aside by about 1 Å, with its bonds whole. A small v is a vacancy.", "notes_with_values_in_HSE06_unless_they_name_another_method": ["In this host HSE06 traps a hole with no defect, about 0.11 eV from its band's edge. So a defect binds one only by as much as its level is deeper than that."], "band_gap_eV": {"HSE06": 5.72, "DD-r²SCAN": 6.58, "HISS": 6.58, "r²SCAN": 4.59}, "level_above_valence_band_eV": {"HSE06": 3.98, "DD-r²SCAN": 4.27, "HISS": 4.4, "r²SCAN": 3.3}, "distance_between_the_minima_u½Å": {"HSE06": 3.05, "DD-r²SCAN": 3.02, "HISS": 2.98, "r²SCAN": 2.98}, "longest_move_of_an_atom_Å": {"HSE06": 0.3, "DD-r²SCAN": 0.3, "HISS": 0.3, "r²SCAN": 0.28}, "part_of_each_relaxation_energy_from_ions_beyond_the_cell_eV": 0.28, "states": [{"charge": 0, "net_spin_μB": 2, "structure_in_HSE06": "One Mo lies on a 7-fold site of Hf, with 7 O at 2.01 to 2.19 Å.", "relaxation_energy_eV": {"HSE06": 1.32, "DD-r²SCAN": 1.35, "HISS": 1.39, "r²SCAN": 1.24}, "phonon_energy_meV": {"HSE06": 37, "DD-r²SCAN": 38, "HISS": 39, "r²SCAN": 36}, "Huang_Rhys_factor": {"HSE06": 31.0, "DD-r²SCAN": 32.0, "HISS": 32.0, "r²SCAN": 30.0}}, {"charge": -1, "net_spin_μB": 3, "structure_in_HSE06": "One Mo lies on a 7-fold site of Hf, with 6 O at 2.02 to 2.24 Å.", "relaxation_energy_eV": {"HSE06": 1.43, "DD-r²SCAN": 1.48, "HISS": 1.54, "r²SCAN": 1.28}, "phonon_energy_meV": {"HSE06": 30, "DD-r²SCAN": 31, "HISS": 32, "r²SCAN": 29}, "Huang_Rhys_factor": {"HSE06": 41.0, "DD-r²SCAN": 42.0, "HISS": 43.0, "r²SCAN": 38.0}}], "electron_capture": {"reaction": "Mo_Hf(0) + e⁻ → Mo_Hf(-1)", "centre": "neutral", "energy_released_eV": {"HSE06": 1.74, "DD-r²SCAN": 2.31, "HISS": 2.18, "r²SCAN": 1.28}, "barrier_rests_on_an_extended_curve_in": "HSE06", "barrier_on_the_curves_eV": {"HSE06": 0.02, "HISS": 0.07, "r²SCAN": 0.0}, "Marcus's_barrier_eV": {"HSE06": 0.02, "DD-r²SCAN": 0.14, "HISS": 0.09, "r²SCAN": 0.0}, "emitted_light_eV": {"HSE06": 0.32, "DD-r²SCAN": 0.84, "HISS": 0.64}, "its_width_at_0_K_eV": {"DD-r²SCAN": 0.6}, "absorbed_light_that_frees_the_carrier_eV": {"HSE06": 3.06, "DD-r²SCAN": 3.66, "HISS": 3.57, "r²SCAN": 2.52}, "direct_multiphonon_cross_section_at_300_K_cm²": {"HSE06": 7.3e-16, "DD-r²SCAN": 3.9e-17, "HISS": 1.7e-16, "r²SCAN": 1.2e-15}, "its_range_among_the_hybrids_in_decades": 1.3, "in_HSE06": {"coupling_eV_per_u½Å": 0.0074, "coupling_taken_at": "Mo_Hf(-1)", "Sommerfeld_factor_at_300_K": 1.0, "coefficient_at_300_K_cm³_per_s": 6.8e-09, "cross_section_cm²": {"150 K": 9.6e-16, "450 K": 6.1e-16}, "its_activation_energy_near_300_K_eV": -0.01}}, "hole_capture": {"reaction": "Mo_Hf(-1) + h⁺ → Mo_Hf(0)", "centre": "attractive", "energy_released_eV": {"HSE06": 3.98, "DD-r²SCAN": 4.27, "HISS": 4.4, "r²SCAN": 3.3}, "barrier_rests_on_an_extended_curve_in": "HSE06, DD-r²SCAN, HISS and r²SCAN", "Marcus's_barrier_eV": {"HSE06": 1.23, "DD-r²SCAN": 1.44, "HISS": 1.47, "r²SCAN": 0.82}, "emitted_light_eV": {"HSE06": 2.66, "DD-r²SCAN": 2.92, "HISS": 3.01, "r²SCAN": 2.06}, "its_width_at_0_K_eV": {"HSE06": 0.51, "DD-r²SCAN": 0.52, "HISS": 0.53, "r²SCAN": 0.5}, "absorbed_light_that_frees_the_carrier_eV": {"HSE06": 5.4, "DD-r²SCAN": 5.75, "HISS": 5.94}, "doubts_on_the_cross_section": "In HSE06 the capture releases over three times its relaxation energy, where one vibration gives far too little, and other routes usually take over. An attractive centre often captures much faster through its hydrogen-like states.", "direct_multiphonon_cross_section_at_300_K_cm²": {"HSE06": "under 1e-24", "DD-r²SCAN": "under 1e-24", "HISS": "under 1e-24", "r²SCAN": "under 1e-24"}, "in_HSE06": {"coupling_eV_per_u½Å": 0.0044, "coupling_taken_at": "Mo_Hf(0)", "Sommerfeld_factor_at_300_K": 15.0}}, "agreement_between_methods": {"the_level_lies": {"in the gap's upper half": "HSE06, DD-r²SCAN, HISS and r²SCAN"}, "the_lower_barrier_on_the_curves_is": {"the electron's": "HSE06, DD-r²SCAN, HISS and r²SCAN"}, "the_electron's_capture_is": {"inverted": "HSE06, DD-r²SCAN and HISS", "not inverted": "r²SCAN"}, "the_hole's_capture_is": {"inverted": "HSE06, DD-r²SCAN, HISS and r²SCAN"}, "range_of_λ_among_the_hybrids_as_percent_of_its_mean": 6}, "atoms_in_HSE06": {"orbital_that_takes_the_carrier": "By Löwdin's projections at x = 0.5 and one k-point, which can make like atoms differ, it has 72% on Mo1 (mostly d) and 7% on O7 (mostly p), and 1% on the half of the atoms that is furthest from the defect.", "bonds_and_near_distances_that_change_most_Å_from_0_to_-1": ["O7–Mo1 2.189 → 2.685", "O4–Mo1 2.123 → 2.227", "Hf2–O7 2.235 → 2.133", "O5–Mo1 2.145 → 2.236", "Hf1–O7 2.175 → 2.091", "Hf3–O7 2.157 → 2.077"], "columns": "atom | place at x = 0, in Å from the defect's middle | move to x = 1, in Å | moments at x = 0 and 1, in μB | Bader charges likewise", "nearest_atoms": ["Mo1 | 0.00 0.00 0.00 | 0.09 -0.09 0.14 | 1.61 2.43 | 2.37 1.97", "O1 | 1.68 -1.08 0.23 | 0.15 -0.03 0.03 | 0.04 0.07 | -1.29 -1.32", "O2 | 1.19 1.48 -0.76 | -0.03 0.01 0.00 | 0.07 0.06 | -1.30 -1.33", "O3 | 0.75 0.67 1.78 | 0.05 0.02 0.13 | 0.03 0.06 | -1.30 -1.32", "O4 | -1.55 1.10 0.94 | -0.04 0.02 0.02 | 0.04 0.05 | -1.35 -1.39", "O5 | -0.61 -1.46 -1.44 | -0.04 0.02 -0.03 | 0.04 0.05 | -1.36 -1.39", "O6 | -1.05 -1.54 1.15 | -0.02 -0.05 0.03 | 0.03 0.05 | -1.37 -1.38", "O7 | -1.10 1.00 -1.61 | -0.15 0.16 -0.21 | 0.02 0.04 | -1.36 -1.38", "Hf1 | 0.46 2.13 -2.62 | -0.03 -0.02 0.00 | 0.01 0.02 | 2.77 2.76", "Hf2 | -2.20 2.58 -0.46 | 0.02 -0.03 -0.02 | 0.01 0.01 | 2.77 2.78", "Hf3 | -1.76 -0.44 -3.07 | -0.01 0.03 0.00 | 0.01 0.01 | 2.77 2.77"]}, "curves_in_HSE06": {"columns": "x | Q in u½Å | the cell's energy in eV above its own minimum, of Mo_Hf(0) | of Mo_Hf(-1). Brackets mark a point that the curve leaves out, as one charge's electrons are changing their state there or before it, and a dash one that wasn't obtained.", "points": ["-0.99 | -3.00 | 2.666 | –", "-0.78 | -2.38 | 1.456 | –", "-0.56 | -1.71 | 0.648 | –", "-0.33 | -1.01 | 0.198 | (2.082)", "0.00 | 0.00 | 0.000 | 1.145", "0.25 | 0.76 | 0.084 | 0.621", "0.50 | 1.52 | 0.304 | 0.267", "0.75 | 2.28 | 0.628 | 0.065", "1.00 | 3.05 | 1.036 | 0.000", "1.37 | 4.16 | 1.766 | 0.130", "1.79 | 5.45 | (2.734) | 0.588", "2.23 | 6.79 | – | 1.388", "2.71 | 8.24 | – | 2.589"]}, "host_crystal": {"primitive_cell_Å": ["5.1136 0.0000 -0.0068", "0.0000 5.1816 0.0000", "-0.8647 0.0000 5.2237"], "supercell_matrix": [[-1, 2, -1], [1, 2, 1], [2, -1, -1]], "nearest_image_Å": 12.4, "means_over_directions_in_r²SCAN": {"optical_permittivity": 4.55, "static_permittivity": 17.6, "mean_longitudinal_optical_phonon_meV": 83}, "masses_of_one_band_and_valley_in_HSE06": {"electron": {"density_of_states": 1.6, "harmonic_mean": 1.3}, "hole": {"density_of_states": 3.1, "harmonic_mean": 2.7}}}, "run_times": ["HSE06 relaxation and search for lower electronic states in our DFT code, 3 runs (144 atoms): 31 to 37 s each on one H200.", "HSE06 in our DFT code: both charges' relaxations, the points of both curves, and the searches for lower electronic states (144 atoms): 296 s on one H200.", "HSE06 relaxation of the perfect supercell, and band edges in the primitive cell, in our DFT code (144 atoms): 19 s on one H200.", "HSE06 electron–phonon couplings with the band edges in our DFT code (144 atoms): 189 s on one H200.", "DD-r²SCAN in our DFT code: both charges' relaxations, the points of both curves, and the searches for lower electronic states (144 atoms): 336 s on one H200.", "DD-r²SCAN relaxation of the perfect supercell, and band edges in the primitive cell, in our DFT code (144 atoms): 17 s on one H200.", "HISS in our DFT code: both charges' relaxations, the points of both curves, and the searches for lower electronic states (144 atoms): 381 s on one H200.", "HISS relaxation of the perfect supercell, and band edges in the primitive cell, in our DFT code (144 atoms): 49 s on one H200.", "r²SCAN in our DFT code: both charges' relaxations, the points of both curves, and the searches for lower electronic states (144 atoms): 1,610 s on 32 vCPUs (Intel Xeon).", "r²SCAN relaxation of the perfect supercell, and band edges in the primitive cell, in our DFT code (144 atoms): 20 s on 32 vCPUs (AMD EPYC)."]}